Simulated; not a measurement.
{"formula": "La3CuGeSe7", "space_group": "P6_3", "property": "lattice thermal conductivity", "of": {"temperature_K": 300}, "method": {"name": "the phonons' Boltzmann equation with three-phonon, four-phonon and isotope scattering, and wave-like tunnelling between branches, on forces from r²SCAN+rVV10", "program": "The DFT code, phono3py 4.13 and FourPhonon 1.3, with our own scripts for the force constants", "known_error": "In our test of r²SCAN near 300 K on 44 crystals that are bonded in three dimensions, it lay typically 13% above single crystals' measured values and 50% above polycrystals', and one in ten was off by a factor of 2."}, "notes": ["The conductivity is a mean over directions, for the perfect lattice as it is at 0 K, whether or not that survives to this temperature.", "The force constants were fitted to the forces in 58 randomly displaced supercells, with Born charges found by perturbation theory with r²SCAN.", "The strongest bonds set the cubic forces' share, which says little of a loosely held atom.", "The carriers' medians are weighted by the heat that each mode carries, and that of the free path needn't be the product of the other two. These medians follow whichever modes still carry the heat, so more scattering can raise them.", "Branches are counted from the lowest at each wavevector.", "The phonons' mesh has 275 wavevectors, and a listed mode's share of the heat is that of all its equivalent wavevectors together. The modes nearest Γ also stand for the longer waves that the mesh misses, so their shares, and those of the lowest frequencies, depend on the mesh.", "Tunnelling between branches is in the conductivity, and is left out of the shares of the heat and of the medians.", "An element's sites are numbered in the order in which the structure lists them.", "Wavevectors q are in the reciprocal axes of the conventional cell.", "The remaining notes are on the crystal's structure and ground state.", "r²SCAN+rVV10 puts Cu's and Ag's filled d levels too high, so such a compound's gap is typically 0.6 to 1.1 eV too narrow, and can close."], "structure": {"cell": {"a": 10.718, "c": 6.154}, "sites": [["La", "6c", 0.1306, 0.3562, 0], ["Cu", "2a", 0, 0, 0.0274], ["Ge", "2b", "1/3", "2/3", 0.4147], ["Se", "2b", "1/3", "2/3", 0.7924], ["Se", "6c", 0.0926, 0.2524, 0.5165], ["Se", "6c", 0.1006, 0.5797, 0.2644]], "relaxed_in": "r²SCAN+rVV10", "starting_structure": "a measured one from the Crystallography Open Database"}, "values": {"conductivity_W_per_m_K": 1.8, "conductivity_by_axis_W_per_m_K": {"a": 1.6, "b": 1.6, "c": 2.0}, "isotopically_pure_conductivity_W_per_m_K": 1.8, "conductivity_in_100_nm_grains_W_per_m_K": 1.2, "conductivity_by_axis_within_one_100_nm_grain_W_per_m_K": {"a": 1.1, "b": 1.1, "c": 1.4}, "frequency_below_which_heat_is_carried_in_100_nm_grains_cm-1": {"50%": 37, "90%": 94}, "percent_of_heat_by_the_lowest_three_branches_in_100_nm_grains": 69, "lattice_thermal_diffusivity_mm2_per_s": 1.1, "isochoric_heat_capacity_MJ_per_m3_K": 1.56, "heat_carriers": {"median_free_path_nm": 41, "median_speed_km_per_s": 2.1, "median_lifetime_ps": 20, "percent_of_heat_capacity_that_carries_half_the_heat": 0.5}, "frequency_below_which_heat_is_carried_cm-1": {"50%": 33, "90%": 77}, "percent_of_heat_by_frequency_cm-1": {"0 to 20": 22, "20 to 40": 44, "40 to 60": 21, "60 to 80": 5, "80 to 100": 3, "100 to 120": 2, "over 120": 3}, "percent_of_heat_by_branch": {"1": 25, "2": 31, "3": 23, "4": 4, "5": 2, "6": 2, "7 to 72": 14}, "modes_that_carry_the_most_heat": [{"branch": 3, "at": "q = (1/5, 0, 1/11)", "equivalent_wavevectors": 12, "frequency_cm-1": 35, "speed_km_per_s": 3.7, "lifetime_ps": 21, "percent_of_heat": 8.6}, {"branch": 3, "at": "q = (1/5, 0, 0)", "equivalent_wavevectors": 6, "frequency_cm-1": 29, "speed_km_per_s": 3.7, "lifetime_ps": 26, "percent_of_heat": 6.5}, {"branch": 2, "at": "q = (1/5, 0, 1/11)", "equivalent_wavevectors": 12, "frequency_cm-1": 20, "speed_km_per_s": 2.2, "lifetime_ps": 41, "percent_of_heat": 5.7}, {"branch": 1, "at": "q = (1/5, 0, 0)", "equivalent_wavevectors": 6, "frequency_cm-1": 16, "speed_km_per_s": 2.2, "lifetime_ps": 60, "percent_of_heat": 5.6}, {"branch": 2, "at": "q = (1/5, 0, 0)", "equivalent_wavevectors": 6, "frequency_cm-1": 17, "speed_km_per_s": 2.2, "lifetime_ps": 55, "percent_of_heat": 4.9}, {"branch": 1, "at": "q = (1/5, 0, 1/11)", "equivalent_wavevectors": 12, "frequency_cm-1": 19, "speed_km_per_s": 2.1, "lifetime_ps": 31, "percent_of_heat": 4.0}, {"branch": 3, "at": "q = (0, 0, 1/11)", "equivalent_wavevectors": 2, "frequency_cm-1": 19, "speed_km_per_s": 3.8, "lifetime_ps": 43, "percent_of_heat": 2.6}, {"branch": 2, "at": "q = (1/5, 0, 2/11)", "equivalent_wavevectors": 12, "frequency_cm-1": 27, "speed_km_per_s": 2.1, "lifetime_ps": 26, "percent_of_heat": 2.6}], "heat_capacity_weighted_anharmonic_linewidth_percent_of_frequency": 2.0, "that_linewidth_without_four_phonon_scattering_percent": 0.9, "cubic_forces_at_classical_thermal_displacements_percent_of_harmonic": 18, "four_phonon_percent_of_heat_carrying_phonons_scattering": 5, "tunnelling_percent_of_conductivity": 10}, "ground_state": {"method": "r²SCAN+rVV10", "program": "dft", "energy_above_hull_meV_per_atom": 0, "magnetic_order": "none"}, "notes_on_the_results": {"notes": ["The conductivity would be 7% higher without four-phonon scattering, and unchanged in the relaxation-time approximation.", "Our own correction for the longest sound waves, which phono3py's mesh samples poorly, gives 15% of the conductivity.", "The grains' walls are taken to scatter every phonon. The conductivity in grains includes 0.17 W/(m K) of tunnelling, which was calculated again with the walls' scattering added to the modes' widths. The values by axis within one grain include tunnelling.", "Tunnelling isn't calculated again for the mean values without four-phonon scattering and with one isotope of each element, but is held at 0.17 W/(m K).", "By the fitted force constants, the lowest optical mode at Γ is 43 cm⁻¹, moving the atoms mostly perpendicular to c, with 64% of its kinetic energy on La and 34% on Se (22% on Se2 and 11% on Se3); and the lowest mode of the waves that double the cell, at M, is 35 cm⁻¹, moving the atoms mostly perpendicular to c, with 45% of its kinetic energy on Se (25% on Se2 and 14% on Se3) and 44% on La. Under 40 cm⁻¹ the fit can be off by tens of cm⁻¹, and can hide a weak instability. A mode can be low because its atoms are heavy, so these shares needn't show which atom is held most loosely.", "A separate calculation of its harmonic spectrum, by frozen waves, found no imaginary mode at its own wavevectors."]}, "run_times": {"this_property": ["Drawing of randomly displaced supercells: 2 s on 4 vCPUs (AMD EPYC).", "r²SCAN+rVV10 single point, 62 runs: from 20 s (72 atoms, 4 k-points) to 2.5 min (120 atoms, 9 k-points) on 16 vCPUs (AMD EPYC), summing to 52 min.", "r²SCAN DFPT permittivity and Born charges with their ground state (24 atoms, 45 k-points, further k-points of its own for the field's response): 56 s on 16 vCPUs (AMD EPYC).", "phono3py and FourPhonon, phonon Boltzmann transport with three-phonon scattering and randomly sampled four-phonon processes, after a fit of force constants to given forces (24 atoms, 275 three-phonon q-points): 4.3 min on 16 vCPUs (AMD EPYC).", "Together these used 15 vCPU-hours."]}}